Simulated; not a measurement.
{"formula": "LiPrSn2", "space_group": "Cmcm", "property": "Seebeck coefficient against doping and temperature", "of": {"carriers": "holes"}, "method": {"name": "Boltzmann equation at a constant relaxation time, on HSE06's bands without spin–orbit coupling, as our own script fitted them to its levels and r²SCAN's", "program": "Our DFT code and BoltzTraP2 26.3.1", "known_error": "In our tests on five undoped semimetals at 300 K, it had the wrong sign in two, and missed the measured coefficients by 8 to 79 μV/K, while it gave another, Fe₂VAl, a false gap of about 1 eV. In later tests with our DFT code on ScAs and WSi₂, whose bands overlap by over 1 eV, it had the right signs, and missed their small coefficients by up to 7 μV/K. Our only test on a doped crystal whose bands overlap by over 0.1 eV in r²SCAN was Cu₃SbSe₄, which is really a semiconductor, and there it missed measured coefficients by up to 370 μV/K. Those tests were with spin–orbit coupling."}, "notes": ["Each mass is that of one parabolic band with as many holes and the same conductivity or Seebeck coefficient. Those are of the holes alone, and count the undoped crystal's own among them.", "The values without an axis are for grains of all orientations side by side.", "While one sign of carrier conducts, the coefficient depends on how the relaxation time changes with energy, and not on its length. The second set of values has scattering in proportion to the density of states, which in doped crystals missed measurements by more, nearly always falling short, and sometimes had the wrong sign. Among undoped semimetals it had the measured sign in CoSi, NbP, NbAs, TaAs and ScAs, but on r²SCAN's bands not in Fe₂VAl.", "Doping only moves the Fermi level in the static crystal's bands, which is crude at 10²¹ per cm³. Phonon drag and polarons are left out, and whether the crystal can be so doped or so heated isn't calculated.", "The remaining notes are on the crystal's structure and ground state.", "A real form can lie above another if it is made at high pressure or temperature. DFT can also misrank two forms, as r²SCAN puts rutile above anatase, and hcp Co above bcc.", "Pr is calculated as trivalent, with its 4f electrons held in the core, so their moment and levels are left out. Its PAW file is pslibrary's, regenerated with an added f projector that was set by agreement with VASP.", "The ground state's values with spin–orbit coupling are our DFT code's without it, plus the changes that VASP finds in r²SCAN, since our DFT code can't add it with our PAW files that hold 4f electrons in the core."], "caution": "Some of these results are doubtful; see the notes after them.", "structure": {"cell": {"a": 4.542, "b": 19.247, "c": 4.502}, "sites": [["Li", "4c", 0, 0.1748, 0.25], ["Pr", "4c", 0, 0.3937, 0.25], ["Sn", "4c", 0, 0.0439, 0.25], ["Sn", "4c", 0, 0.7499, 0.25]], "relaxed_in": "r²SCAN", "starting_structure": "a calculated one from the Materials Project"}, "values": {"seebeck_coefficient_microvolt_per_K": null}, "ground_state": {"method": "r²SCAN", "program": "our DFT code", "energy_above_hull_meV_per_atom": 19, "magnetic_order_without_4f_moments": "none"}, "notes_on_the_results": {"notes": ["The interpolation misses further points by about 19 meV, which is more than our check allows. So the figures are only a guide, and aren't counted as this crystal's values.", "The bands are r²SCAN's, corrected by a fit to HSE06's own levels at 86 k-points. Near the edges the fit misses a point that is left out of it by about 15 meV, on average.", "The bands have an overlap of 0.94 eV, against an overlap of 0.87 eV in r²SCAN. A narrow gap or an overlap can change much with the method, and these results with it. The 4f electrons of Pr are held in the core. That leaves out their moments, which would scatter the carriers, and their levels, which may lie in the gap and trap them.", "Within 0.3 eV of their top, the valence bands have maxima at a point near k = (0, 0, 0.17) (2 valleys) and at a point near k = (0.14, 1, 0.07) (4 valleys, 0.10 eV lower). Here k is in the reciprocal axes of the conventional cell. Valleys with a barrier of under 15 meV between them count as one.", "These bands leave out spin–orbit coupling, which our DFT code can't give with the PAW files that we made to hold 4f in the core. It would change the coefficient wherever it splits or moves a band's edge. In VASP's r²SCAN, the bands have an overlap of 0.77 eV with it, and an overlap of 0.84 eV without.", "BoltzTraP2 interpolated the bands from 763 k-points that symmetry leaves distinct, and misses further points in and around the overlap by about 19 meV.", "If the real crystal has a gap, even HSE06 may leave it too narrow or closed, since the structure was relaxed without one, which can move the bonds that set it.", "The undoped crystal's own electrons and holes change the coefficient by 10 μV/K or more up to 10²¹ per cm³ at 300 K, up to 10²¹ at 600 K and up to 10²¹ at 900 K, and the second set's often at heavier doping and lower temperature too. Those values, of which some even have their sign reversed, hang on the overlap, and on giving electrons and holes the same relaxation time.", "The undoped values hang on the overlap, and the coefficient above all on the assumption that electrons and holes have the same relaxation time. At 300 K the two sets disagree even in its sign, so the bands alone don't settle it.", "No doping that was calculated gives the coefficient the carriers' own sign, so they have no power factor.", "The remaining notes are on the crystal's structure and ground state.", "Another structure of this formula, one built by analogy with a form of LiPrGe₂, in space group Pnma, lies 8 meV per atom below the crystal."]}, "run_times": {"this_property": ["Our DFT code, r²SCAN single point with band energies, 4 runs (8 atoms, 270 k-points): from 11 s (bands at 18 k-points) to 15 s (bands at 48 k-points) on 4 vCPUs (AMD EPYC), summing to 53 s.", "Our DFT code, r²SCAN single point with band energies, 3 runs (8 atoms, 270 k-points): from 9 s (bands at 237 k-points) to 18 s (bands at 258 k-points) on 16 vCPUs (AMD EPYC), summing to 39 s.", "Gaussian-process model of a hybrid's correction to the bands, 4 runs: 1 to 2 s each on 4 vCPUs (AMD EPYC), summing to 7 s.", "Our DFT code, HSE06 single point with band energies, 3 runs (8 atoms, 60 k-points, light settings): from 3.0 min (bands at 20 k-points) to 4.4 min (bands at 28 k-points) on 16 vCPUs, summing to 11 min.", "BoltzTraP2, band interpolation and Boltzmann transport (8 atoms, 10 bands, 763 irreducible k-points): 25 s on 4 vCPUs (AMD EPYC).", "BoltzTraP2, band interpolation and search for valleys (8 atoms, 10 bands, 763 irreducible k-points): 19 s on 4 vCPUs (AMD EPYC).", "Together these used 3.1 vCPU-hours."]}}